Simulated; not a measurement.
{"formula": "C5H11GdO8", "space_group": "P2_1/m", "property": "effective masses", "method": {"name": "r²SCAN+rVV10 without spin–orbit coupling or phonons, as the bare bands' conductivity masses, averaged over each edge's carriers at 300 K", "program": "The DFT code and BoltzTraP2 26.3.1", "known_error": "We have no test on magnets or on bands as narrow as its electrons' and holes', whose masses depend strongly on the functional, and whose real carriers often hop as small polarons."}, "notes": ["A carrier's mass is the harmonic mean over directions.", "The distance to the next band is the least at one k-point, among the states within 0.1 eV of the edge.", "A density-of-states mass is that of one band with both spins which would hold as many carriers.", "Spin–orbit coupling on its heavy atoms can change the masses markedly.", "The moments are held in their order, which a real crystal may have lost at 300 K. Another order, even of nearly the same energy, can halve or double a heavy mass.", "Values are capped at 50 mₑ. A heavier mass is only rough, and the interpolation's noise can make it far too light.", "Coordinates of k are in the reciprocal axes of the conventional cell.", "The remaining notes are on the crystal's structure and ground state.", "The gap in r²SCAN+rVV10 is typically 20 to 30% too narrow, by our tests.", "r²SCAN+rVV10 can choose the wrong magnetic order, or give one to a crystal that really has none."], "caution": "Some of these results are doubtful; see the notes after them.", "structure": {"cell": {"a": 7.668, "b": 6.57, "c": 9.851, "beta": 109.73}, "sites": [["Gd", "2e", -0.0088, 0.25, 0.2507], ["H", "2e", 0.3922, 0.25, 0.9645], ["H", "2e", 0.4132, 0.25, 0.74], ["H", "2e", 0.8918, 0.25, 0.7213], ["H", "4f", 0.2193, 0.6283, 0.5536], ["H", "4f", 0.21, 0.6283, 0.0563], ["H", "4f", 0.4567, 0.6135, 0.3478], ["H", "4f", 0.4743, 0.6138, 0.8805], ["C", "2e", 0.0448, 0.25, 0.7574], ["C", "2e", 0.2783, 0.25, 0.1306], ["C", "2e", 0.293, 0.25, 0.5148], ["C", "2e", 0.4425, 0.25, 0.0823], ["C", "2e", 0.4607, 0.25, 0.6471], ["O", "2e", 0.7987, 0.25, 0.3939], ["O", "2e", 0.8037, 0.25, 0.0053], ["O", "4f", 0.1266, 0.0813, 0.7769], ["O", "4f", 0.207, 0.0834, 0.1519], ["O", "4f", 0.2201, 0.0835, 0.457]], "relaxed_in": "r²SCAN+rVV10", "starting_structure": "a measured one from the Crystallography Open Database"}, "values": {"electron_mass_mₑ": "over 50", "electron_masses_by_direction_mₑ": {"along b": "over 50", "at 4° from c": "over 50", "at 4° from the normal to the bc plane": "over 50"}, "electron_density_of_states_mass_mₑ": 36, "effective_density_of_conduction_states_at_300_K_per_cm3": 5.3e+21, "conduction_bottom_at": "Γ", "distance_to_the_next_conduction_band_of_its_spin_eV": 0.0, "distance_to_the_conduction_bottom_of_the_other_spin_eV": 0.29, "hole_mass_mₑ": 10, "hole_masses_by_direction_mₑ": {"along b": 4.0, "at 6° from the normal to the bc plane": 32, "at 6° from c": "over 50"}, "hole_density_of_states_mass_mₑ": 8.8, "effective_density_of_valence_states_at_300_K_per_cm3": 6.5e+20, "valence_top_at": "near k = (0.5, 0.42, 0)", "distance_to_the_next_valence_band_of_its_spin_eV": 0.0, "distance_to_the_valence_top_of_the_other_spin_eV": 0.11}, "ground_state": {"method": "r²SCAN+rVV10", "program": "dft", "energy_above_hull_meV_per_atom": 74, "magnetic_order": "ferromagnetic", "kind_of_order_is_decided_in_this_method": false}, "notes_on_the_results": {"notes": ["Electrons, whose edge lies at Γ: 250 mₑ along b, 630 at 4° from c and 1700 at 4° from the normal to the bc plane, with a harmonic mean of 480. Their density-of-states mass, that of one band with both spins which would hold as many carriers as all their valleys do, is 35.6 mₑ. At the edge's own wavevector, the next band of its spin lies 0.01 eV higher. Among the states within 0.1 eV of the edge, that vertical distance falls to zero. The other spin's edge lies about 0.29 eV higher.", "Holes, whose edge lies at a point near k = (0.5, 0.42, 0): 4.02 mₑ along b, 32.3 at 6° from the normal to the bc plane and 65 at 6° from c, with a harmonic mean of 10.2. Their density-of-states mass, that of one band with both spins which would hold as many carriers as all their valleys do, is 8.79 mₑ. At the edge's own wavevector, the next band of its spin lies 0.02 eV lower. Among the states within 0.1 eV of the edge, that vertical distance falls to zero. The other spin's edge lies about 0.11 eV lower.", "HSE06 puts the conduction bottom in the other spin, so the electrons' masses may differ from these.", "The conduction bottom may be gadolinium's empty 4f level, as it chiefly was in 13 of the 29 crystals with Gd and a gap over 4 eV whose edges we analysed. The electrons' masses then depend strongly on where that level falls, and in one repeat a second code's was nearly three times as heavy.", "The remaining notes are on the crystal's structure and ground state.", "Its volume ends 5% smaller than in the measured structure from which it began. The calculation leaves out thermal and zero-point expansion.", "The magnetic order is undecided, since the lowest states are too close to rank with confidence."]}, "run_times": {"this_property": ["r²SCAN+rVV10 single point with band energies, 6 runs (50 atoms, 80 k-points, spin-polarised): from 22 s (bands at 5 k-points) to 1.8 min (bands at 320 k-points) on 16 vCPUs (AMD EPYC), summing to 6.4 min.", "BoltzTraP2, band interpolation and Boltzmann transport (50 atoms, 38 bands, 283 irreducible k-points): 11 s on 4 vCPUs (AMD EPYC).", "Together these used 1.7 vCPU-hours."]}}